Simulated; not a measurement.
{"formula": "Sc6TeO12", "space_group": "R-3", "property": "shifts of the vibrations at Γ with pressure", "method": {"name": "harmonic modes at Γ, from force constants by perturbation theory in r²SCAN, in cells with 2% less and more volume, with the shape and atoms relaxed", "program": "The DFT code, with our own scripts for the modes and their slopes", "known_error": "In our tests on 14 insulators without moments, half of 62 measured slopes, all under 10 cm⁻¹ per GPa, were met within 0.4, and nine in ten within 1.1."}, "notes": ["A Grüneisen parameter is −d ln ν/d ln V, and a slope is that times the frequency over the bulk modulus, both at zero pressure and 0 K.", "In our tests, two codes' Grüneisen parameters differed by up to 0.15 for lines above 170 cm⁻¹, and mostly by up to 0.4 for those from 90 to 150, and none under 90 was compared. For a line near 90 cm⁻¹ that pressure softens fast, they were −5.9 and −4.4.", "Polar modes are taken at their transverse frequencies.", "The values leave out spin–orbit coupling.", "The remaining notes are on the crystal's structure and ground state.", "The gap in r²SCAN is typically 20 to 30% too narrow, by our tests."], "values": {"highest_mode_slope_cm-1_per_GPa": 5.3, "highest_mode_gruneisen_parameter": 1.26, "least_gruneisen_parameter_of_modes_from_50_cm-1": 0.8, "modes": [{"frequency_cm-1": 154, "symmetry": "Eg", "allowed_in": "Raman", "gruneisen_parameter": 1.3, "slope_cm-1_per_GPa": 1.2, "kinetic_energy_and_motion": "Sc 71%, O 29%"}, {"frequency_cm-1": 166, "symmetry": "Eu", "allowed_in": "infrared", "gruneisen_parameter": 1.8, "slope_cm-1_per_GPa": 1.7, "kinetic_energy_and_motion": "Sc 41%, O 36%, Te 22%"}, {"frequency_cm-1": 170, "symmetry": "Ag", "allowed_in": "Raman", "gruneisen_parameter": 2.37, "slope_cm-1_per_GPa": 2.3, "kinetic_energy_and_motion": "O 62%, Sc 38%"}, {"frequency_cm-1": 171, "symmetry": "Au", "allowed_in": "infrared", "gruneisen_parameter": 2.12, "slope_cm-1_per_GPa": 2.0, "kinetic_energy_and_motion": "Sc 80%"}, {"frequency_cm-1": 225, "symmetry": "Eg", "allowed_in": "Raman", "gruneisen_parameter": 1.98, "slope_cm-1_per_GPa": 2.5, "kinetic_energy_and_motion": "Sc 58%, O 42%"}, {"frequency_cm-1": 225, "symmetry": "Au", "allowed_in": "infrared", "gruneisen_parameter": 1.51, "slope_cm-1_per_GPa": 1.9, "kinetic_energy_and_motion": "Te 48%, Sc 36%, O 16%"}, {"frequency_cm-1": 225, "symmetry": "Eu", "allowed_in": "infrared", "gruneisen_parameter": 1.01, "slope_cm-1_per_GPa": 1.3, "kinetic_energy_and_motion": "Sc 55%, O 39%"}, {"frequency_cm-1": 226, "symmetry": "Ag", "allowed_in": "Raman", "gruneisen_parameter": 2.05, "slope_cm-1_per_GPa": 2.6, "kinetic_energy_and_motion": "Sc 91%"}, {"frequency_cm-1": 255, "symmetry": "Ag", "allowed_in": "Raman", "gruneisen_parameter": 1.16, "slope_cm-1_per_GPa": 1.6, "kinetic_energy_and_motion": "Sc 77%, O 23%"}, {"frequency_cm-1": 267, "symmetry": "Eg", "allowed_in": "Raman", "gruneisen_parameter": 1.33, "slope_cm-1_per_GPa": 2.0, "kinetic_energy_and_motion": "Sc 54%, O 46%"}, {"frequency_cm-1": 286, "symmetry": "Au", "allowed_in": "infrared", "gruneisen_parameter": 0.98, "slope_cm-1_per_GPa": 1.6, "kinetic_energy_and_motion": "O 79%, Sc 20%"}, {"frequency_cm-1": 292, "symmetry": "Eu", "allowed_in": "infrared", "gruneisen_parameter": 1.31, "slope_cm-1_per_GPa": 2.1, "kinetic_energy_and_motion": "Sc 44%, O 36%, Te 19%"}, {"frequency_cm-1": 325, "symmetry": "Eu", "allowed_in": "infrared", "gruneisen_parameter": 1.59, "slope_cm-1_per_GPa": 2.9, "kinetic_energy_and_motion": "Sc 56%, O 42%; stretches Sc–O"}, {"frequency_cm-1": 341, "symmetry": "Ag", "allowed_in": "Raman", "gruneisen_parameter": 1.64, "slope_cm-1_per_GPa": 3.1, "kinetic_energy_and_motion": "Sc 65%, O 35%"}, {"frequency_cm-1": 357, "symmetry": "Eg", "allowed_in": "Raman", "gruneisen_parameter": 1.41, "slope_cm-1_per_GPa": 2.8, "kinetic_energy_and_motion": "O 85%, Sc 15%; stretches Sc–O"}, {"frequency_cm-1": 359, "symmetry": "Au", "allowed_in": "infrared", "gruneisen_parameter": 1.13, "slope_cm-1_per_GPa": 2.3, "kinetic_energy_and_motion": "Sc 78%, O 21%"}, {"frequency_cm-1": 370, "symmetry": "Ag", "allowed_in": "Raman", "gruneisen_parameter": 0.8, "slope_cm-1_per_GPa": 1.7, "kinetic_energy_and_motion": "O 82%, Sc 18%"}, {"frequency_cm-1": 370, "symmetry": "Au", "allowed_in": "infrared", "gruneisen_parameter": 1.56, "slope_cm-1_per_GPa": 3.2, "kinetic_energy_and_motion": "O 77%, Sc 20%; stretches Sc–O"}, {"frequency_cm-1": 383, "symmetry": "Eg", "allowed_in": "Raman", "gruneisen_parameter": 1.47, "slope_cm-1_per_GPa": 3.1, "kinetic_energy_and_motion": "O 59%, Sc 41%; stretches Sc–O"}, {"frequency_cm-1": 387, "symmetry": "Eu", "allowed_in": "infrared", "gruneisen_parameter": 1.33, "slope_cm-1_per_GPa": 2.9, "kinetic_energy_and_motion": "O 88%; stretches Sc–O"}, {"frequency_cm-1": 420, "symmetry": "Eg", "allowed_in": "Raman", "gruneisen_parameter": 1.61, "slope_cm-1_per_GPa": 3.8, "kinetic_energy_and_motion": "O 64%, Sc 36%; stretches Sc–O"}, {"frequency_cm-1": 420, "symmetry": "Eu", "allowed_in": "infrared", "gruneisen_parameter": 1.15, "slope_cm-1_per_GPa": 2.7, "kinetic_energy_and_motion": "O 57%, Sc 28%, Te 15%"}, {"frequency_cm-1": 435, "symmetry": "Au", "allowed_in": "infrared", "gruneisen_parameter": 1.53, "slope_cm-1_per_GPa": 3.7, "kinetic_energy_and_motion": "O 87%; stretches Sc–O"}, {"frequency_cm-1": 465, "symmetry": "Ag", "allowed_in": "Raman", "gruneisen_parameter": 0.91, "slope_cm-1_per_GPa": 2.4, "kinetic_energy_and_motion": "O 98%; stretches Sc–O"}, {"frequency_cm-1": 468, "symmetry": "Au", "allowed_in": "infrared", "gruneisen_parameter": 1.04, "slope_cm-1_per_GPa": 2.7, "kinetic_energy_and_motion": "O 84%; stretches Sc–O"}, {"frequency_cm-1": 471, "symmetry": "Eu", "allowed_in": "infrared", "gruneisen_parameter": 1.37, "slope_cm-1_per_GPa": 3.6, "kinetic_energy_and_motion": "O 81%; stretches Sc–O"}, {"frequency_cm-1": 471, "symmetry": "Eg", "allowed_in": "Raman", "gruneisen_parameter": 0.88, "slope_cm-1_per_GPa": 2.3, "kinetic_energy_and_motion": "O 80%, Sc 20%"}, {"frequency_cm-1": 492, "symmetry": "Ag", "allowed_in": "Raman", "gruneisen_parameter": 1.51, "slope_cm-1_per_GPa": 4.2, "kinetic_energy_and_motion": "O 95%; stretches Sc–O"}, {"frequency_cm-1": 557, "symmetry": "Au", "allowed_in": "infrared", "gruneisen_parameter": 1.37, "slope_cm-1_per_GPa": 4.3, "kinetic_energy_and_motion": "O 99%; stretches Sc–O"}, {"frequency_cm-1": 564, "symmetry": "Ag", "allowed_in": "Raman", "gruneisen_parameter": 1.49, "slope_cm-1_per_GPa": 4.7, "kinetic_energy_and_motion": "O 97%; stretches Sc–O"}, {"frequency_cm-1": 602, "symmetry": "Eu", "allowed_in": "infrared", "gruneisen_parameter": 1.21, "slope_cm-1_per_GPa": 4.1, "kinetic_energy_and_motion": "O 94%; stretches Sc–O"}, {"frequency_cm-1": 617, "symmetry": "Eg", "allowed_in": "Raman", "gruneisen_parameter": 1.6, "slope_cm-1_per_GPa": 5.5, "kinetic_energy_and_motion": "O 99%; stretches Sc–O"}, {"frequency_cm-1": 661, "symmetry": "Au", "allowed_in": "infrared", "gruneisen_parameter": 1.18, "slope_cm-1_per_GPa": 4.4, "kinetic_energy_and_motion": "O 92%; stretches Te–O and Sc–O"}, {"frequency_cm-1": 680, "symmetry": "Eu", "allowed_in": "infrared", "gruneisen_parameter": 1.37, "slope_cm-1_per_GPa": 5.2, "kinetic_energy_and_motion": "O 94%; stretches Te–O and Sc–O"}, {"frequency_cm-1": 702, "symmetry": "Eg", "allowed_in": "Raman", "gruneisen_parameter": 1.18, "slope_cm-1_per_GPa": 4.7, "kinetic_energy_and_motion": "O 96%; stretches Sc–O"}, {"frequency_cm-1": 756, "symmetry": "Ag", "allowed_in": "Raman", "gruneisen_parameter": 1.26, "slope_cm-1_per_GPa": 5.3, "kinetic_energy_and_motion": "O 99%; stretches Te–O and Sc–O"}], "bulk_modulus_GPa": 178, "percent_change_of_axes_for_1_percent_of_volume": {"a": 0.34, "c": 0.32}}, "structure": {"cell": {"a": 9.253, "c": 8.734}, "sites": [["Sc", "18f", 0.0342, 0.2491, 0.64], ["Te", "3a", 0, 0, 0], ["O", "18f", 0.0252, 0.2182, 0.3959], ["O", "18f", 0.0286, 0.1881, 0.8821]], "relaxed_in": "r²SCAN", "starting_structure": "a calculated one from the Materials Cloud three-dimensional crystals database, as copied in the data set Massive Atomic Diversity"}, "ground_state": {"method": "r²SCAN", "program": "dft", "energy_above_hull_meV_per_atom": 0, "magnetic_order": "none"}, "notes_on_the_results": {"notes": ["A separate calculation of its harmonic spectrum, by frozen waves, found no imaginary mode at its own wavevectors."]}, "run_times": {"this_property": ["r²SCAN relaxation in a fixed cell, 5 runs (19 atoms, 160 k-points): from 6 s (4 steps) to 22 s (5 steps) on 16 vCPUs, summing to 55 s.", "r²SCAN DFPT Γ-point phonons with their ground state, 3 runs (19 atoms, 54 k-points): 17 to 32 s each on 16 vCPUs (AMD EPYC), summing to 72 s.", "Together these used 34 vCPU-minutes."]}}